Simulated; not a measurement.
{"formula": "TbB4", "space_group": "P4/mbm", "property": "the elastic constants, and the bulk, shear and Young's moduli, in a hybrid", "method": {"name": "small strains in a hybrid, starting from the crystal as relaxed in HSEsol", "program": "dft", "run_in": "HSEsol", "as_run": ["The DFT code strained the relaxed crystal in HSEsol. Its stresses are corrected for a coarse k-mesh by runs of r²SCAN. r²SCAN has next to no gap there, so that correction is rough."], "in_general": "The crystal is strained slightly along each independent direction, in the hybrid that relaxed it and its own magnetic order. Each cell's atoms are relaxed on a coarse k-mesh, and r²SCAN's change of stress on a fine one corrects for that, except in a magnetic or correlated insulator, or where a strain nearly closes r²SCAN's gap. The moduli are Hill's means at 0 K. The DFT code relaxes the crystal and each strained cell's atoms, and gives the stresses. Our own scripts combine them and fit the constants.", "caveats": ["Those differ slightly, which adds to the error of any difference between the runs, and can by itself fail a check.", "Our PAW files hold the 4f electrons of Tb in the core, as those of a trivalent ion, so its 4f moments and levels are left out unless a method treats that shell by name."]}, "caution": "Some of these results are doubtful; see the notes after them.", "structure": {"cell": {"a": 7.061, "c": 3.994}, "sites": [["Tb", "4g", 0.1819, 0.6819, 0], ["B", "4e", 0, 0, 0.2041], ["B", "4h", 0.4133, 0.9133, 0.5], ["B", "8j", 0.0386, 0.1756, 0.5]], "relaxed_in": "HSEsol", "starting_structure": "a measured one from the Crystallography Open Database"}, "values": {"bulk_modulus_in_GPa": 194, "shear_modulus_in_GPa": 161, "Young's_modulus_in_GPa": 377}, "notes_on_the_results": {"notes": ["The DFT code strained the relaxed crystal in HSEsol. Its stresses are corrected for a coarse k-mesh by runs of r²SCAN. r²SCAN has next to no gap there, so that correction is rough.", "Elastic constants in GPa (atoms relaxed under strains of about 2%, x along a and y in the plane of a and b): C₁₁ = 486, C₁₂ = 80.4, C₁₃ = 34.1, C₃₃ = 475, C₄₄ = 125, C₆₆ = 146.", "A polycrystal, by Hill's mean: bulk modulus 194 GPa, shear modulus 161 GPa, Young's modulus 377 GPa, Poisson's ratio 0.18.", "With 108 k-points on the coarse mesh in place of 64, the bulk and shear moduli are 194 and 160 GPa, and single strains' stiffnesses move by up to 1%.", "Held at the hybrid's lattice and not its own, and with its atoms relaxed, r²SCAN gives a bulk modulus of 202 GPa and a shear modulus of 162 GPa."], "on_the_method": {"caveats": ["With 108 k-points on the coarse mesh in place of 64, the bulk and shear moduli are 194 and 160 GPa, and single strains' stiffnesses move by up to 1%."]}}, "run_times": {"this_calculation": ["r²SCAN relaxation in a fixed cell for the elastic constants, 5 runs (20 atoms, 960 k-points): from 20 s (4 steps) to 4.0 min (5 steps) on 16 vCPUs, summing to 14 min.", "HSEsol relaxation in a fixed cell for the elastic constants, 4 runs (20 atoms, 64 k-points, 4 steps): 5.4 to 15 min each on 16 vCPUs (Intel Xeon), summing to 38 min.", "r²SCAN single point for the elastic constants, 8 runs (20 atoms): from 16 s (64 k-points) to 24 s (108 k-points) on 4 vCPUs (Intel Xeon), summing to 2.7 min.", "r²SCAN single point for the elastic constants, 4 runs (20 atoms, 960 k-points): 9 to 60 s each on 16 vCPUs, summing to 2.3 min.", "HSEsol single point for the elastic constants, 4 runs (20 atoms, 108 k-points): 4.4 to 6.8 min each on 16 vCPUs (Intel Xeon), summing to 22 min.", "Together these used 21 vCPU-hours."]}}